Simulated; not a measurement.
{"material": "amorphous As₃₆Ge₅Se₅₉", "family": "infrared chalcogenide glasses", "design": {"base": "Se", "second": "Ge", "second_percent": 5, "third": "As", "third_percent": 36, "fourth": null, "fourth_percent": 0}, "nominal_atomic_percent": {"As": 36.0, "Ge": 5.0, "Se": 59.0}, "method": "One cell of this glass, which learned potentials quenched from the melt and DFT then relaxed. One cell's values scatter about the glass's. The melts were cooled under a load, which was chosen to bring six trial glasses near their measured densities. So fast a quench leaves more disorder than a real glass has, and the composition may really crystallise or unmix. VASP then calculated the cells in r²SCAN+rVV10 at one k-point, without spin. A cell counts as relaxed if no force is over 0.15 eV/Å. A learned potential proposes how the ions follow a strain or a field, and directions in which it slides are pinned. That can leave one cell's modulus a fifth too high. The moduli are Voigt's averages, an upper bound. Neighbours are counted within 0.4 Å of the sum of their covalent radii but not across four-membered rings, and their means are over the atoms. The mean bond length averages each kind of bond's median. The formation energy is from the elements' crystals and molecules, whose runs had their own cutoff and k-meshes, with no correction. The electrons' responses are plain r²SCAN's. The spectrum is of independent electrons on a finer mesh, with the empty bands raised by HSE06's shift. Tauc's line is fitted where α is 100,000 to 400,000 per cm. The index is at 1550 nm, from that spectrum alone. The index leaves out the defects' absorption, below the Tauc gap or under 0.25 eV in r²SCAN. A nearly gapless cell's index can be a fifth from the others'.", "check_against_measurements": {"summary": "Against measurements on chalcogenide films and glasses, this method's mean error, and its root-mean-square error in a change, were: density 3% low and 4% (32 cases, and 1 with no value); Young's modulus 14% low and 20% (32 cases); index 7% high and 11% (18 cases); dielectric constant κ 4% high and 24% (8 cases, and 2 with no value); Tauc gap 22% low and 29% (27 cases). Over amorphous materials of all sorts, they were 1% high and 2% for 50 bond lengths, and 1% high and 13% for 53 coordination numbers. Between like materials the Tauc gap did no better than predicting no change. There were too few cases to judge dielectric constant κ. No formation energy or thermal conductivity was compared.", "properties": {"density": {"bar": "met", "least_change_taken_as_resolved": "10%"}, "Young's modulus": {"bar": "missed, with an error in a change of 20%, against a bar of 13% and 44% for predicting no change", "least_change_taken_as_resolved": "22%"}, "refractive index": {"bar": "missed, with an error in a change of 11%, against a bar of 3.5% and 22% for predicting no change", "least_change_taken_as_resolved": "13%"}, "mean bond length": {"bar": "missed, with an error in a change of 2.7% among films, against a bar of 2% and 22% for predicting no change", "least_change_taken_as_resolved": "4%"}, "mean coordination number": {"bar": "missed, with an error in a change of 13% (15% among films), against a bar of 10% and 69% for predicting no change", "least_change_taken_as_resolved": "17%"}}, "failed": {"Tauc gap, between like materials": "an error in a change of 29%, against a bar of 9% and 24% for predicting no change"}}, "atoms_in_the_cell": {"As": 36, "Ge": 5, "Se": 59}, "density_g_per_cm3": 4.352, "youngs_modulus_gpa": 13.673, "mean_coordination": 2.46, "mean_bond_length_angstrom": 2.419, "formation_energy_ev_per_atom": -0.074, "bulk_modulus_gpa": 12.261, "shear_modulus_gpa": 5.202, "failures": [], "structure_from_the_learned_potential": {"cubic_cell_side_angstrom": 14.354, "positions_angstrom": {"As": [[7.801, 12.012, 5.631], [8.935, 12.592, 11.324], [9.728, 9.365, 0.982], [9.952, 0.644, 14.065], [8.31, 4.838, 3.883], [7.948, 10.496, 8.649], [5.811, 10.509, 11.22], [13.439, 10.557, 11.866], [1.983, 6.889, 11.75], [6.176, 1.728, 8.712], [0.41, 13.681, 10.802], [2.959, 13.957, 0.685], [6.624, 7.735, 14.162], [0.695, 8.581, 3.736], [5.933, 13.806, 9.705], [12.62, 3.842, 5.292], [4.741, 5.346, 4.874], [5.053, 14.035, 6.013], [10.845, 7.438, 3.668], [13.63, 1.619, 13.25], [11.303, 13.081, 10.871], [12.352, 7.632, 14.23], [12.54, 1.378, 9.095], [8.388, 6.934, 10.956], [10.631, 3.845, 7.97], [1.585, 13.374, 8.608], [10.872, 3.374, 1.934], [0.262, 14.125, 2.754], [4.267, 1.743, 12.202], [2.433, 6.472, 8.496], [14.21, 10.982, 7.029], [8.102, 14.05, 2.773], [0.398, 4.667, 14.197], [1.688, 10.847, 3.207], [3.883, 9.337, 5.656], [9.048, 3.799, 9.931]], "Ge": [[1.401, 3.991, 6.159], [2.633, 11.179, 12.955], [10.754, 10.078, 6.589], [6.442, 1.681, 0.189], [3.92, 7.41, 2.159]], "Se": [[11.902, 12.089, 13.01], [7.464, 0.034, 5.976], [10.713, 1.499, 7.46], [11.26, 1.139, 11.174], [0.599, 13.467, 0.445], [2.98, 3.771, 4.388], [1.996, 7.87, 5.627], [0.648, 10.031, 13.625], [12.706, 3.758, 9.194], [3.598, 9.65, 11.43], [13.932, 11.935, 3.609], [8.563, 2.638, 14.069], [4.21, 7.868, 14.232], [8.997, 8.9, 3.212], [3.928, 6.401, 10.383], [0.627, 1.702, 11.138], [4.355, 1.677, 7.116], [8.896, 8.772, 7.271], [10.0, 7.099, 0.106], [12.276, 8.456, 11.941], [7.671, 5.617, 9.06], [14.108, 13.401, 7.037], [9.793, 6.085, 5.368], [6.688, 6.059, 12.441], [12.877, 4.273, 2.929], [2.658, 14.191, 3.088], [1.571, 7.135, 2.049], [1.922, 4.571, 12.341], [7.089, 11.946, 3.304], [9.528, 2.76, 3.857], [3.904, 11.68, 0.509], [5.47, 3.059, 10.554], [4.695, 9.297, 3.363], [5.238, 5.474, 2.534], [6.081, 1.012, 2.421], [7.103, 9.849, 13.16], [12.151, 9.606, 1.25], [10.246, 5.39, 11.272], [8.569, 13.225, 0.55], [14.34, 2.137, 5.733], [2.558, 13.283, 11.841], [12.153, 8.736, 5.229], [5.91, 0.069, 12.894], [2.689, 11.373, 5.351], [12.241, 10.481, 8.397], [4.755, 3.253, 14.037], [1.39, 10.973, 8.911], [9.484, 10.37, 10.478], [2.369, 4.055, 8.318], [6.701, 3.971, 5.476], [4.997, 12.518, 7.901], [12.713, 3.876, 13.156], [10.191, 12.2, 5.577], [6.228, 8.953, 9.434], [0.506, 7.072, 9.807], [14.082, 5.681, 5.931], [8.317, 13.793, 9.359], [11.476, 1.048, 1.575], [0.953, 2.404, 0.47]]}}, "structure_relaxed_by_dft": {"cubic_cell_side_angstrom": 14.335, "positions_angstrom": {"As": [[7.793, 11.969, 5.66], [8.954, 12.462, 11.462], [9.992, 9.51, 0.681], [9.804, 0.702, 14.089], [8.096, 4.494, 3.649], [8.028, 10.457, 8.692], [5.881, 10.51, 11.304], [13.586, 10.622, 11.927], [1.896, 6.958, 11.682], [6.226, 1.669, 8.734], [0.342, 13.652, 10.797], [2.964, 14.035, 0.794], [6.529, 7.595, 14.259], [0.723, 8.558, 3.896], [5.906, 13.71, 9.752], [12.698, 3.778, 5.403], [4.734, 5.19, 4.874], [5.106, 14.029, 6.023], [10.329, 7.321, 3.497], [13.541, 1.582, 13.215], [11.3, 13.035, 10.976], [12.352, 7.409, 13.945], [12.438, 1.433, 9.096], [8.294, 7.033, 10.991], [10.673, 4.062, 7.887], [1.558, 13.352, 8.623], [10.916, 3.297, 2.1], [0.187, 14.058, 2.841], [4.238, 1.863, 12.08], [2.873, 6.609, 8.491], [14.32, 10.846, 6.927], [7.954, 14.107, 2.821], [0.236, 4.656, 14.113], [1.76, 10.773, 3.197], [4.063, 9.336, 5.555], [9.13, 4.008, 9.85]], "Ge": [[1.495, 4.007, 6.242], [2.698, 11.27, 12.991], [10.743, 9.929, 6.471], [6.337, 1.8, 0.205], [3.801, 7.323, 2.127]], "Se": [[11.948, 12.031, 13.093], [7.536, 0.016, 6.012], [10.612, 1.695, 7.449], [11.149, 1.109, 11.2], [0.605, 13.519, 0.505], [2.927, 3.694, 4.384], [2.186, 7.84, 5.651], [0.763, 10.096, 13.727], [12.661, 3.798, 9.285], [3.635, 9.767, 11.426], [13.943, 11.813, 3.637], [8.506, 2.756, 14.282], [4.105, 7.727, 14.171], [8.943, 9.163, 2.807], [4.009, 6.418, 10.604], [0.497, 1.709, 11.044], [4.381, 1.656, 7.164], [8.927, 8.691, 7.342], [9.943, 7.235, 14.132], [12.554, 8.468, 11.732], [7.568, 5.73, 9.069], [14.153, 13.258, 6.935], [8.788, 6.326, 5.06], [6.842, 5.9, 12.598], [12.979, 4.136, 3.021], [2.558, 14.226, 3.193], [1.449, 7.087, 2.141], [1.673, 4.617, 12.171], [6.942, 12.0, 3.374], [9.696, 2.742, 4.122], [4.017, 11.785, 0.529], [5.597, 3.118, 10.513], [4.658, 9.262, 3.18], [5.201, 5.436, 2.521], [5.903, 1.052, 2.405], [7.077, 9.712, 13.272], [12.375, 9.218, 1.198], [10.331, 5.684, 11.086], [8.42, 13.267, 0.605], [0.089, 2.113, 5.988], [2.487, 13.389, 11.925], [11.839, 8.388, 5.042], [5.876, 0.206, 12.858], [2.846, 11.361, 5.307], [12.336, 10.234, 8.208], [4.622, 3.331, 13.994], [1.466, 10.931, 8.867], [9.551, 10.279, 10.534], [2.62, 4.188, 8.311], [6.585, 3.638, 5.305], [5.032, 12.471, 7.889], [12.524, 3.8, 13.15], [10.2, 12.092, 5.549], [6.209, 8.997, 9.454], [0.808, 7.301, 9.511], [14.141, 5.658, 5.975], [8.313, 13.701, 9.52], [11.453, 0.99, 1.541], [0.905, 2.417, 0.397]]}}, "run_times": ["melt and quench on a learned NEP in LAMMPS, and an anneal on PET-MAD-S 1.6, 6 runs (100 atoms): 902 to 1,529 s each on 4 vCPUs (AMD EPYC).", "r²SCAN+rVV10 relaxation in VASP, 6 runs (100 atoms): 300 to 1,027 s each on 16 vCPUs (AMD EPYC, Intel Xeon).", "r²SCAN response to a field in VASP, 4 runs (100 atoms): 1,393 to 4,289 s each on 16 vCPUs (AMD EPYC).", "r²SCAN+rVV10 elastic constants in VASP, 6 runs (100 atoms): 571 to 1,247 s each on 16 vCPUs (AMD EPYC, Intel Xeon).", "HSE06 levels in VASP, 4 runs (100 atoms): 153 to 244 s each on 16 vCPUs (AMD EPYC, Intel Xeon).", "r²SCAN optical spectrum in VASP, 4 runs (100 atoms): 407 to 976 s each on 16 vCPUs (AMD EPYC, Intel Xeon).", "r²SCAN+rVV10 force constants in VASP, 3 runs (100 atoms): 370 to 623 s each on 16 vCPUs (AMD EPYC)."]}